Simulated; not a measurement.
{"formula": "SnV2Br6", "space_group": "C2/m", "property": "relaxed structure and formation energy", "method": {"name": "r²SCAN+U+rVV10 (U = 1 eV on V)", "program": "dft", "known_error": "On oxides and halides with a U in our tests, it missed measured formation enthalpies by 0.03 eV per atom and volumes by 2% on average. Its competing phases and elements may have used any of our builds. Put on one zero, their energies agreed within 0.13 meV per atom in nine of ten, but about one magnetic run in fifty ended in another state."}, "notes": ["A learned potential took the relaxation's first steps, and DFT finished it. No distortion of lower symmetry was looked for, except any that an order of spins or orbitals brings, so the crystal may be unstable against one.", "The values with spin–orbit coupling rest on a further run, with no atom moved and the spins started along c. All the others leave it out.", "The hull is built from a list of measured and predicted phases of these elements, in the same method. Most of those were relaxed by a learned potential and then loosely by DFT, which in a few left the potential's cell as it was.", "The energies of the metals with a U, and of O₂, F₂ and Cl₂, each have a shift that is fitted to measured formation enthalpies.", "A label such as Br1 counts that element's sites, in the structure's order.", "Our list of phases has no other structure of this formula, so none was compared.", "In our tests on five chlorides and bromides, the gap in r²SCAN with a U was up to 1.5 eV too narrow.", "r²SCAN+U+rVV10 can choose the wrong magnetic order, or give one to a crystal that really has none."], "values": {"formation_energy_eV_per_atom": -1.042, "energy_above_hull_meV_per_atom": 42, "band_gap_eV": 2.43, "gap_is_direct": false, "least_direct_gap_eV": 2.54, "density_g_per_cm3": 4.49, "volume_Å3_per_atom": 28.74, "magnetic_order": "antiferromagnetic", "kind_of_order_is_decided_in_this_method": true, "net_moment_μB_per_formula_unit": 0.0, "formation_energy_with_spin_orbit_eV_per_atom": -1.035, "band_gap_with_spin_orbit_eV": 2.39, "dimensions_of_bonding": 2, "is_polar": false, "nearest_neighbours_Å": {"V–Br": 2.65, "Sn–Br": 2.95}, "neighbours": {"Sn": "6 Br (4 at 2.95 and 2 at 2.97 Å) [SnBr₆ octahedron, angles 81 to 99°]", "V": "6 Br at 2.65 to 2.68 Å [VBr₆ octahedron, angles 86 to 94°]", "Br1": "2 V at 2.68 Å (94° apart) and 1 Sn at 2.97 Å", "Br2": "3 V (1 at 2.65 and 2 at 2.67 Å)", "Br3": "1 V at 2.66 Å and 2 Sn at 2.95 Å"}, "shortest_distances_of_other_pairs_Å": {"V–V": 3.79, "Sn–Sn": 3.92}, "lowest_mixture_of_other_formulas": [{"formula": "VBr2", "space_group": "P-3m1", "share_of_atoms": 0.667, "formation_energy_eV_per_atom": -1.209, "structure_is_from": "the Materials Project"}, {"formula": "SnBr2", "space_group": "Pnma", "share_of_atoms": 0.333, "formation_energy_eV_per_atom": -0.832, "structure_is_from": "the Materials Project"}], "energy_above_that_mixture_meV_per_atom": 42}, "structure": {"cell": {"a": 14.521, "b": 3.915, "c": 9.343, "beta": 103.11}, "sites": [["Sn", "2a", 0, 0, 0], ["V", "4i", 0.3265, 0, 0.6562], ["Br", "4i", 0.0455, 0, 0.3268], ["Br", "4i", 0.3014, 0, 0.3663], ["Br", "4i", 0.3441, 0, 0.9461]], "relaxed_in": "r²SCAN+U+rVV10 (U = 1 eV on V)", "before_relaxation": {"source": "a calculated one from the Alexandria database", "space_group": "C2/m", "cell": {"a": 15.034, "b": 3.962, "c": 10.325, "beta": 109.23}, "sites": [["Sn", "2a", 0, 0, 0], ["V", "4i", 0.3279, 0, 0.6574], ["Br", "4i", 0.0467, 0, 0.3068], ["Br", "4i", 0.2974, 0, 0.3906], ["Br", "4i", 0.3425, 0, 0.9207]]}}, "notes_on_the_results": {"notes": ["Through its 6 Br, Sn shares edges with 2 Sn and 4 V. Through its 6 Br, V shares edges with 2 Sn and 4 V.", "The strongest bonds, judged by their lengths, form layers, and the shortest contact between those is Br–Br at 3.68 Å.", "The formation energy is relative to grey Sn, V's fitted energy and solid Br₂.", "Occupations of the d shells' natural orbitals, out of 1 for each spin, with U = 1 eV on V: V, majority 0.99 × 3, 0.17, 0.16 and minority 0.13 × 2, 0.03 × 3.", "The band gap is indirect, from the zone-boundary point k = (1, 0, −0.5) to a point near k = (0.07, 0.38, 0.04). The least direct gap lies at the zone-boundary point k = (1, 0, 0). Here k is in the reciprocal axes of the conventional cell."]}, "run_times": {"relaxation_and_ground_state": ["The learned potential PET-OMat, first guess at the structure, which DFT may not use (9 atoms): 6 s on 4 vCPUs (AMD EPYC).", "r²SCAN+U+rVV10 single point, 11 runs: from 9 s (9 atoms, 30 k-points, spin-polarised, light settings) to 36 s (9 atoms, 60 k-points, spin-polarised, light settings) on 4 vCPUs (Intel Xeon), summing to 3.3 min.", "r²SCAN+U+rVV10 single point, 13 runs (spin-polarised, light settings): from 6 s (18 atoms, 18 k-points) to 10 s (18 atoms, 40 k-points) on 16 vCPUs (Intel Xeon), summing to 1.7 min.", "r²SCAN+U+rVV10 relaxation, 5 runs (9 atoms, spin-polarised): from 10 s (36 k-points, 2 steps) to 29 s (144 k-points, 2 steps) on 16 vCPUs (Intel Xeon), summing to 1.7 min.", "r²SCAN+U+rVV10 single point with band energies, 3 runs (9 atoms, 144 k-points, spin-polarised): from 24 s (bands at 54 k-points) to 32 s (bands at 100 k-points) on 16 vCPUs (Intel Xeon), summing to 80 s.", "r²SCAN+U+rVV10 single point with band energies (9 atoms, 30 k-points, bands at 11 k-points, spin-polarised): 14 s on 4 vCPUs (Intel Xeon).", "r²SCAN+U+rVV10+SOC single point with band energies (9 atoms, 30 k-points, bands at 11 k-points): 17 s on 16 vCPUs (Intel Xeon).", "Together these used 95 vCPU-minutes."]}}